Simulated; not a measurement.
{"material": "amorphous Zr₄₄Y₂₈Hf₁₅Si₁₃ oxide", "family": "amorphous high-κ oxides", "design": {"base": "Zr", "second": "Y", "second_percent": 28, "third": "Hf", "third_percent": 15, "fourth": "Si", "fourth_percent": 13, "nitrogen": 0}, "nominal_atomic_percent": {"Hf": 5.24, "O": 65.03, "Si": 4.55, "Y": 9.79, "Zr": 15.38}, "method": "One cell of this glass, which learned potentials quenched from the melt and DFT then relaxed. One cell's values scatter about the glass's. Springs kept the hot anions from pairing. So fast a quench leaves more disorder than a real glass has, and the composition may really crystallise or unmix. VASP then calculated the cells in r²SCAN+rVV10 at one k-point, without spin. A cell counts as relaxed if no force is over 0.15 eV/Å. A learned potential proposes how the ions follow a strain or a field, and directions in which it slides are pinned. That can leave one cell's modulus a fifth too high. The moduli are Voigt's averages, an upper bound. Neighbours are counted within 1.32 times the cation's usual distance to its three nearest anions, and their means are over the cations. The mean bond length averages each kind of bond's median. The formation energy is from the elements' crystals and molecules, whose runs had their own cutoff and k-meshes, with no correction. The electrons' responses are plain r²SCAN's. The spectrum is of independent electrons on a finer mesh, with the empty bands raised by HSE06's shift. Tauc's line is fitted where α is 30,000 to 200,000 per cm, and no gap is given where it ends well below the cells' lowest transitions. The index is at 633 nm, from ε∞ in a finite field, with that spectrum's dispersion.", "check_against_measurements": {"summary": "Against measurements on dense films and bulk glasses of oxides and oxynitrides, this method's mean error, and its root-mean-square error in a change, were: density 1% low and 5% (45 cases); Young's modulus 18% low and 21% (29 cases); index 1% high and 3% (34 cases); dielectric constant κ 3% low and 37% (76 cases); Tauc gap 13% low and 23% (31 cases, and 1 with no value). Over amorphous materials of all sorts, they were 1% high and 2% for 50 bond lengths, and 1% high and 13% for 53 coordination numbers. No formation energy or thermal conductivity was compared.", "properties": {"density": {"bar": "met", "least_change_taken_as_resolved": "12%"}, "Young's modulus": {"bar": "missed, with an error in a change of 21% (23% among films), against a bar of 11% and 64% for predicting no change", "least_change_taken_as_resolved": "26%"}, "refractive index": {"bar": "missed, with an error in a change of 4.1% among films, against a bar of 3.5% and 19% for predicting no change", "least_change_taken_as_resolved": "7%"}, "dielectric constant κ": {"bar": "missed, with an error in a change of 37% (45% among films), against a bar of 15% and 90% for predicting no change", "least_change_taken_as_resolved": "57%"}, "Tauc gap": {"bar": "missed, with an error in a change of 23%, against a bar of 9% and 39% for predicting no change", "least_change_taken_as_resolved": "26%"}, "mean bond length": {"bar": "missed, with an error in a change of 2.7% among films, against a bar of 2% and 22% for predicting no change", "least_change_taken_as_resolved": "4%"}, "mean coordination number": {"bar": "missed, with an error in a change of 13% (15% among films), against a bar of 10% and 69% for predicting no change", "least_change_taken_as_resolved": "17%"}}}, "known_limit": "In the comparison with measurements, five of nine films with much La or Zr had a calculated κ of 1.6 to 1.8 times the measured one, though two of LaLuO₃ had a third too little. So a rise in κ that comes from adding either may not be real.", "atoms_in_the_cell": {"Hf": 5, "O": 65, "Si": 5, "Y": 10, "Zr": 15}, "density_g_per_cm3": 5.397, "youngs_modulus_gpa": 118.979, "mean_coordination": 5.914, "mean_bond_length_angstrom": 2.131, "formation_energy_ev_per_atom": -3.642, "static_dielectric_constant": 16.376, "refractive_index": 1.995, "tauc_gap_ev": 5.627, "bulk_modulus_gpa": 98.84, "shear_modulus_gpa": 45.783, "electronic_dielectric_constant": 3.867, "hse06_gap_between_levels_at_gamma_ev": 5.325, "failures": [], "structure_from_the_learned_potential": {"cubic_cell_side_angstrom": 10.975, "positions_angstrom": {"Hf": [[2.768, 7.354, 10.752], [5.131, 8.789, 7.977], [0.125, 6.815, 2.139], [3.063, 7.34, 3.608], [5.432, 5.867, 9.777]], "O": [[9.772, 6.988, 0.654], [5.317, 0.227, 4.077], [9.523, 7.775, 8.966], [7.76, 0.492, 10.473], [7.122, 4.296, 2.015], [1.531, 7.337, 9.127], [4.641, 4.506, 8.446], [10.243, 10.748, 5.462], [6.806, 4.236, 9.882], [8.931, 4.468, 4.928], [2.214, 0.03, 5.906], [4.864, 1.829, 10.196], [4.644, 3.221, 4.692], [6.787, 6.936, 0.061], [4.49, 10.021, 1.247], [5.748, 8.47, 3.686], [3.953, 7.284, 7.103], [9.746, 9.867, 10.916], [7.372, 7.021, 2.495], [1.336, 8.364, 2.707], [9.636, 10.625, 8.254], [10.264, 2.473, 6.459], [7.3, 2.299, 4.177], [0.542, 4.502, 4.756], [3.424, 9.386, 3.882], [4.159, 1.863, 7.711], [9.858, 7.73, 3.487], [7.359, 8.947, 7.718], [1.109, 8.963, 7.114], [7.836, 9.768, 4.561], [9.298, 0.778, 1.758], [4.178, 5.921, 4.387], [6.124, 1.5, 1.796], [9.975, 5.104, 2.556], [5.84, 9.856, 9.622], [7.057, 9.7, 1.274], [10.232, 2.603, 3.47], [4.163, 4.087, 2.303], [9.264, 4.46, 10.668], [1.845, 3.112, 2.723], [1.943, 5.749, 2.859], [6.283, 6.74, 8.153], [10.322, 1.413, 10.464], [1.244, 6.043, 0.453], [6.556, 3.688, 6.826], [1.728, 9.017, 0.164], [2.708, 4.995, 6.366], [0.985, 2.788, 8.435], [8.524, 2.695, 8.627], [5.099, 9.609, 6.068], [1.13, 0.144, 2.992], [1.233, 0.205, 8.456], [3.798, 7.573, 1.658], [3.417, 9.924, 8.135], [0.421, 5.616, 7.572], [1.692, 3.155, 0.006], [4.421, 7.676, 9.707], [1.704, 7.353, 5.14], [7.645, 0.995, 6.607], [8.783, 5.261, 8.307], [2.165, 0.611, 0.554], [9.306, 8.114, 6.018], [2.199, 2.604, 5.492], [7.095, 6.61, 5.676], [3.782, 5.454, 10.854]], "Si": [[10.152, 4.162, 3.916], [8.351, 4.114, 9.374], [4.941, 9.685, 4.464], [9.22, 0.411, 0.201], [2.072, 10.278, 7.326]], "Y": [[0.249, 8.937, 4.736], [7.908, 9.043, 10.03], [2.622, 1.67, 9.634], [0.517, 1.83, 1.519], [0.252, 9.289, 9.387], [7.553, 0.387, 3.087], [5.131, 5.497, 6.353], [4.067, 1.323, 5.666], [0.565, 1.329, 4.737], [10.683, 5.998, 9.683]], "Zr": [[8.554, 10.241, 6.507], [0.99, 3.897, 6.742], [2.522, 4.452, 1.179], [5.827, 3.131, 2.898], [2.451, 10.045, 1.8], [7.937, 7.79, 4.284], [8.232, 7.032, 7.375], [5.735, 0.265, 0.17], [8.12, 2.865, 5.913], [5.657, 2.831, 8.508], [10.291, 1.555, 8.377], [2.0, 6.916, 7.074], [2.829, 4.183, 4.199], [5.81, 8.202, 1.616], [8.21, 5.674, 1.217]]}}, "structure_relaxed_by_dft": {"cubic_cell_side_angstrom": 11.003, "positions_angstrom": {"Hf": [[2.769, 7.367, 10.777], [5.153, 8.81, 8.004], [0.133, 6.84, 2.143], [3.064, 7.366, 3.616], [5.444, 5.901, 9.803]], "O": [[9.804, 7.0, 0.658], [5.33, 0.233, 4.097], [9.546, 7.787, 8.984], [7.775, 0.493, 10.508], [7.149, 4.315, 2.042], [1.532, 7.353, 9.155], [4.629, 4.543, 8.478], [10.276, 10.764, 5.471], [6.809, 4.251, 9.881], [8.955, 4.468, 4.932], [2.224, 0.038, 5.928], [4.87, 1.817, 10.209], [4.654, 3.246, 4.71], [6.796, 6.94, 0.07], [4.504, 10.061, 1.263], [5.764, 8.5, 3.687], [3.969, 7.296, 7.138], [9.766, 9.894, 10.941], [7.381, 7.042, 2.501], [1.327, 8.397, 2.734], [9.669, 10.641, 8.266], [10.294, 2.486, 6.474], [7.315, 2.311, 4.195], [0.546, 4.518, 4.769], [3.433, 9.408, 3.904], [4.149, 1.882, 7.724], [9.882, 7.716, 3.506], [7.38, 8.972, 7.738], [1.129, 8.977, 7.138], [7.862, 9.79, 4.566], [9.327, 0.78, 1.758], [4.176, 5.947, 4.401], [6.15, 1.513, 1.798], [10.019, 5.118, 2.564], [5.859, 9.855, 9.662], [7.064, 9.728, 1.284], [10.273, 2.605, 3.472], [4.174, 4.109, 2.316], [9.267, 4.488, 10.694], [1.85, 3.137, 2.718], [1.943, 5.783, 2.866], [6.304, 6.764, 8.18], [10.352, 1.409, 10.475], [1.248, 6.06, 0.454], [6.56, 3.69, 6.853], [1.718, 9.025, 0.176], [2.717, 5.011, 6.377], [0.985, 2.782, 8.448], [8.568, 2.702, 8.654], [5.128, 9.612, 6.084], [1.164, 0.165, 2.992], [1.242, 0.196, 8.476], [3.786, 7.623, 1.66], [3.442, 9.953, 8.151], [0.438, 5.618, 7.598], [1.705, 3.165, 0.006], [4.425, 7.699, 9.73], [1.717, 7.368, 5.16], [7.706, 0.996, 6.607], [8.797, 5.271, 8.317], [2.164, 0.598, 0.537], [9.327, 8.135, 6.035], [2.204, 2.614, 5.496], [7.107, 6.628, 5.688], [3.805, 5.488, 10.907]], "Si": [[10.186, 4.167, 3.921], [8.364, 4.124, 9.391], [4.956, 9.711, 4.479], [9.243, 0.419, 0.196], [2.087, 10.302, 7.348]], "Y": [[0.237, 8.931, 4.773], [7.931, 9.069, 10.055], [2.621, 1.669, 9.662], [0.527, 1.836, 1.516], [0.249, 9.308, 9.416], [7.581, 0.397, 3.1], [5.137, 5.508, 6.362], [4.071, 1.341, 5.679], [0.572, 1.319, 4.745], [10.712, 6.007, 9.704]], "Zr": [[8.582, 10.251, 6.52], [1.002, 3.899, 6.756], [2.527, 4.476, 1.186], [5.845, 3.145, 2.911], [2.457, 10.067, 1.803], [7.953, 7.803, 4.289], [8.245, 7.049, 7.398], [5.752, 0.27, 0.176], [8.14, 2.881, 5.936], [5.64, 2.863, 8.535], [10.323, 1.552, 8.387], [2.013, 6.93, 7.097], [2.836, 4.205, 4.206], [5.82, 8.227, 1.613], [8.242, 5.695, 1.237]]}}, "run_times": ["melt and quench on the learned potential PET-MAD-S 1.6 (with VASP's single points, to correct its pressure), 6 runs (100 to 103 atoms): 5,755 to 7,686 s each on 4 vCPUs (AMD EPYC).", "r²SCAN+rVV10 relaxation in VASP, 6 runs (100 to 103 atoms): 294 to 605 s each on 16 vCPUs (AMD EPYC, Intel Xeon).", "r²SCAN response to a field in VASP, 4 runs (100 to 103 atoms): 863 to 2,780 s each on 16 vCPUs (AMD EPYC, Intel Xeon).", "r²SCAN+rVV10 force constants in VASP, 4 runs (100 to 103 atoms): 537 to 820 s each on 16 vCPUs (AMD EPYC, Intel Xeon).", "r²SCAN+rVV10 elastic constants in VASP, 5 runs (100 to 103 atoms): 559 to 1,182 s each on 16 vCPUs (AMD EPYC, Intel Xeon).", "HSE06 levels in VASP, 4 runs (100 to 103 atoms): 192 to 348 s each on 16 vCPUs (AMD EPYC).", "r²SCAN optical spectrum in VASP, 4 runs (100 to 103 atoms): 400 to 889 s each on 16 vCPUs (AMD EPYC).", "r²SCAN+rVV10 elastic constants in VASP, with no result: 765 s on 16 vCPUs (Intel Xeon)."]}